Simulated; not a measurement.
{"formula": "ZnAlON", "space_group": "Pmc2_1", "property": "phonon spectrum", "method": {"name": "harmonic phonons by finite displacements in r²SCAN", "program": "The DFT code for the forces and phonopy 4.13 for the interpolation, with our own scripts for the force constants and sums", "known_error": "In our tests of r²SCAN on insulators without moments, the highest optical frequency at Γ, without any longitudinal shift, was typically 1.3% from the measured one (91 crystals) and the entropy at 298 K 1.2% (62), with nine in ten within about 6 and 4%, but one soft polar mode was 30% too low."}, "notes": ["The force constants are from frozen waves at 10 distinct wavevectors, on a superlattice that is at least 11 Å across.", "The LO–TO splitting is from Born charges and ε∞ found by perturbation theory with r²SCAN.", "The optical frequencies at Γ are without the shift of the longitudinal modes.", "The sums over the modes are given whether or not the crystal survives to each temperature, and leave out anharmonicity and thermal expansion.", "An instability between the calculated wavevectors could be missed, as could a weak one to a uniform strain.", "The Debye temperature is that of a Debye spectrum with the same mean frequency, and can lie far from the usual one, which rests on the sound waves.", "The dispersion's lines are in the reciprocal axes of the conventional cell, and run from Γ up to the wave that doubles the primitive cell. A point with * is interpolated, which is least sure for the lowest branches, and can make a real mode imaginary. At ζ = 0 the longitudinal modes have their shift for that direction.", "Wavevectors q are in the reciprocal axes of the conventional cell.", "The remaining notes are on the crystal's structure and ground state.", "The gap of an oxide of Zn, Cd, In or tetravalent Sn in r²SCAN is often half the real one."], "values": {"has_imaginary_modes": false, "highest_frequency_cm-1": 904, "optical_frequencies_at_gamma_cm-1": [106, 138, 174, 177, 190, 258, 312, 329, 368, 374, 419, 517, 547, 561, 607, 653, 662, 696, 702, 768, 779], "highest_longitudinal_frequency_at_gamma_cm-1": 904, "frequencies_at_zone_boundary_cm-1": {"q = (0, 1/2, 0)": [87, 102, 113, 121, 150, 184, 193, 213, 266, 276, 332, 361, 369, 397, 536, 569, 585, 590, 670, 673, 733, 768, 779, 801], "q = (0, 0, 1/2)": [98, 98, 107, 107, 163, 163, 181, 181, 289, 289, 352, 352, 369, 369, 530, 530, 628, 628, 669, 669, 752, 752, 773, 773], "q = (0, 1/2, 1/2)": [112, 112, 143, 143, 182, 182, 186, 186, 301, 301, 350, 350, 359, 359, 534, 534, 601, 601, 707, 707, 741, 741, 773, 773], "q = (1/2, 1/2, 0)": [122, 137, 148, 163, 169, 190, 260, 295, 344, 378, 406, 413, 467, 496, 537, 545, 552, 581, 652, 657, 677, 704, 789, 791], "q = (1/2, 0, 1/2)": [127, 127, 157, 157, 182, 182, 290, 290, 368, 368, 368, 368, 506, 506, 546, 546, 576, 576, 660, 660, 689, 689, 789, 789], "q = (1/2, 1/2, 1/2)": [130, 130, 150, 150, 168, 168, 272, 272, 358, 358, 373, 373, 517, 517, 554, 554, 565, 565, 660, 660, 690, 690, 784, 784], "q = (1/2, 0, 0)": [146, 154, 170, 180, 184, 200, 257, 278, 347, 384, 415, 415, 477, 495, 527, 554, 562, 575, 653, 656, 674, 710, 772, 810]}, "dispersion_cm-1": {"(ζ, 0, 0)": {"ζ = 0": [0, 0, 0, 106, 138, 177, 190, 198, 258, 312, 329, 368, 419, 446, 517, 547, 561, 607, 653, 662, 696, 702, 768, 904], "ζ = 1/8*": [51, 55, 93, 117, 145, 179, 232, 243, 258, 315, 347, 368, 420, 458, 515, 549, 558, 602, 648, 660, 692, 697, 778, 898], "ζ = 1/4*": [98, 107, 140, 145, 161, 184, 256, 286, 296, 366, 372, 382, 423, 487, 517, 552, 553, 588, 644, 656, 682, 688, 790, 876], "ζ = 3/8*": [133, 144, 161, 171, 178, 194, 257, 283, 335, 381, 406, 411, 453, 495, 528, 552, 565, 571, 654, 654, 671, 693, 783, 838], "ζ = 1/2": [146, 154, 170, 180, 184, 200, 257, 278, 347, 384, 415, 415, 477, 495, 527, 554, 562, 575, 653, 656, 674, 710, 772, 810]}, "(0, ζ, 0)": {"ζ = 0": [0, 0, 0, 106, 138, 174, 179, 190, 258, 329, 331, 368, 374, 425, 517, 547, 590, 607, 662, 694, 702, 768, 779, 806], "ζ = 1/8*": [28, 31, 59, 106, 146, 169, 174, 195, 260, 325, 329, 367, 373, 421, 520, 550, 589, 605, 662, 689, 709, 768, 779, 806], "ζ = 1/4*": [55, 61, 106, 113, 160, 160, 167, 204, 265, 308, 330, 365, 372, 411, 526, 558, 586, 601, 663, 683, 720, 768, 779, 804], "ζ = 3/8*": [76, 90, 105, 139, 153, 163, 185, 210, 268, 287, 331, 362, 370, 402, 533, 566, 583, 595, 666, 677, 729, 768, 779, 802], "ζ = 1/2": [87, 102, 113, 121, 150, 184, 193, 213, 266, 276, 332, 361, 369, 397, 536, 569, 585, 590, 670, 673, 733, 768, 779, 801]}, "(0, 0, ζ)": {"ζ = 0": [0, 0, 0, 106, 139, 174, 177, 190, 268, 312, 329, 372, 374, 419, 518, 561, 607, 635, 653, 676, 696, 768, 779, 793], "ζ = 1/8*": [32, 33, 70, 107, 137, 172, 174, 189, 263, 315, 330, 372, 373, 412, 519, 555, 610, 635, 657, 675, 700, 769, 778, 790], "ζ = 1/4*": [60, 63, 107, 126, 134, 163, 175, 187, 252, 320, 335, 368, 373, 394, 522, 544, 616, 635, 664, 672, 713, 770, 777, 782], "ζ = 3/8*": [83, 89, 105, 119, 158, 164, 177, 184, 258, 315, 343, 360, 371, 375, 526, 536, 622, 632, 668, 670, 732, 769, 771, 775], "ζ = 1/2": [98, 98, 107, 107, 163, 163, 181, 181, 289, 289, 352, 352, 369, 369, 530, 530, 628, 628, 669, 669, 752, 752, 773, 773]}}, "density_of_states": {"bin_width_cm-1": 50, "percent_of_modes": [0, 2, 13, 11, 2, 8, 5, 11, 4, 3, 8, 8, 2, 13, 3, 5, 4, 0]}, "mean_frequency_cm-1": 426, "mean_frequency_by_element_cm-1": {"Zn": 180, "Al": 446, "O": 472, "N": 605}, "debye_temperature_of_the_mean_frequency_K": 816, "widest_gap_cm-1": 9, "branch_groups": [{"branches": 18, "range_cm-1": [0, 635], "kinetic_energy_percent": {"Zn": 33, "Al": 26, "O": 25, "N": 17}}, {"branches": 6, "range_cm-1": [644, 904], "kinetic_energy_percent": {"N": 50, "O": 26, "Al": 23}}], "zero_point_energy_meV_per_atom": 79.1, "vibrational_free_energy_meV_per_atom": {"50 K": 79, "100 K": 78, "200 K": 71, "298 K": 58, "600 K": -16, "1000 K": -168}, "vibrational_entropy_J_per_K_mol_atoms": {"50 K": 0.7, "100 K": 3.5, "200 K": 10.0, "298 K": 16.1, "600 K": 30.2, "1000 K": 42.2}, "isochoric_heat_capacity_J_per_K_mol_atoms": {"50 K": 2.1, "100 K": 6.2, "200 K": 13.0, "298 K": 17.4, "600 K": 22.5, "1000 K": 24.0}, "isochoric_specific_heat_at_298_K_J_per_g_K": 0.568, "mean_on_site_force_constant_N_per_m": {"Zn": 163, "Al": 377, "O": 234, "N": 330}, "rms_displacement_along_one_axis_at_298_K_Å": {"Zn": 0.076, "Al": 0.062, "O": 0.069, "N": 0.068}, "rms_displacement_along_one_axis_at_0_K_Å": {"Zn": 0.041, "Al": 0.043, "O": 0.051, "N": 0.05}, "rms_displacement_by_axis_at_298_K_Å": {"Zn": {"a": 0.083, "b": 0.072, "c": 0.073}, "Al": {"a": 0.061, "b": 0.062, "c": 0.062}, "O": {"a": 0.075, "b": 0.067, "c": 0.065}, "N": {"a": 0.063, "b": 0.069, "c": 0.071}}}, "structure": {"cell": {"a": 3.146, "b": 5.514, "c": 5.084}, "sites": [["Zn", "2a", 0, 0.1504, 0], ["Al", "2b", 0.5, 0.3352, 0.4872], ["O", "2b", 0.5, 0.3609, 0.8456], ["N", "2a", 0, 0.1899, 0.3849]], "relaxed_in": "r²SCAN", "starting_structure": "a calculated one from the Open Quantum Materials Database"}, "ground_state": {"method": "r²SCAN", "program": "dft", "energy_above_hull_meV_per_atom": 0, "magnetic_order": "none"}, "notes_on_the_results": {"notes": ["The zone's boundary is listed only where a wave doubles the cell. The softest mode there has 67% of its kinetic energy on Zn and 16% on Al, and moves the atoms mostly along a. Zn moves furthest."]}, "run_times": {"this_property": ["r²SCAN single point, 17 runs (8 atoms, 256 k-points): 14 to 28 s each on 4 vCPUs (AMD EPYC), summing to 5.8 min.", "r²SCAN single point, 48 runs (16 atoms, 128 k-points): 9 to 20 s each on 16 vCPUs, summing to 9.7 min.", "r²SCAN single point, 24 runs (32 atoms, 64 k-points): 14 to 20 s each on 16 vCPUs (AMD EPYC), summing to 6.9 min.", "r²SCAN DFPT permittivity and Born charges with their ground state (8 atoms, 168 k-points, further k-points of its own for the field's response): 9 s on 16 vCPUs (AMD EPYC).", "phonopy, phonon spectrum and thermal properties from given force constants (8 atoms): 3 s on 4 vCPUs (AMD EPYC).", "phonopy, phonon density of states from given force constants (8 atoms): 2 s on 4 vCPUs (AMD EPYC).", "phonopy, phonon dispersion from given force constants (8 atoms): 1 s on 4 vCPUs (AMD EPYC).", "Together these used 4.9 vCPU-hours."]}}